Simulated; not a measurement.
{"reaction": "Mg(NEtMe)2 + NH3 → Mg(NH2)(NEtMe) + HNEtMe", "what": "Exchange of NEtMe in bis(ethylmethylamido)magnesium with NH3, in the gas", "ligands": {"NEtMe": "ethylmethylamido", "NH2": "amido"}, "about": "Each species is calculated as one uncharged molecule in vacuum, in its lowest form found, whatever its form in a real solid, liquid or vapour. Molecules are chosen to fill series, and some have never been made.", "series": ["Exchange of NEtMe in M(NEtMe)2 with NH3, in the gas", "Exchange of X in MgX2 with NH3, in the gas"], "method": {"program": "The DFT code, in Gaussian basis sets, with all electrons and scalar relativity (X2C).", "structures": "Shapes, conformers and spins were searched with the learned potential OrbMol-v2. The lowest few of each spin were then relaxed in PBE0-D3(BJ), which also gave the harmonic vibrations. That used x2c-TZVPPall on C and H, and the energies' basis on other atoms.", "energies": "Single points on those structures, each with a search for lower electronic states, in x2c-TZVPPall (quadruple zeta from K on) with added diffuse functions, and with no counterpoise correction. Open shells are unrestricted, and so is a singlet where that lowers it. Each species has the spin that is lowest in ωB97M-V, which is the main method. ωB97M(2) is a double hybrid.", "CCSD(T)": "On restricted Hartree–Fock orbitals, in x2c-TZVPPall, plus MP2's change on going to x2c-QZVPPall with added diffuse functions. Hf to Hg instead have cc-pwCVTZ-PP and cc-pwCVQZ-PP, with core potentials. The valence is correlated, with any shells just under it, and the rest is frozen. It isn't extrapolated to a complete basis.", "thermal_terms": "An ideal gas at 1 bar, of rigid rotors with PBE0-D3(BJ)'s unscaled harmonic vibrations. The entropy of modes under about 100 cm⁻¹ is damped by Grimme's formula. Only one conformer counts, so entropies and free energies of floppy molecules are rough. All the methods share these terms, and the spin–orbit shift.", "charges_and_bond_orders": "Intrinsic charges and spin populations come from the DFT code's own form of intrinsic atomic orbitals, and bond orders are Wiberg–Mayer indices in similar orbitals.", "spin_orbit_coupling": "Only degenerate radicals' first-order lowering is counted, from their PBE0 orbitals, or for a free atom from the DFT code's built-in PBE atom."}, "check_against_measurements": "This reaction counts as unchecked, as the check had too few cases like it. On 30 measured exchange enthalpies (nearly all the mean, per ligand, of replacing all of a centre's halides, methyls or hydrides with HF or water), ωB97M-V is off by a mean of 5 kJ/mol (11%), and passes the marks that were set beforehand.", "check_of_the_search": "Of 139 random reactions that were searched again, with 2.5 times the effort and other random starts, 0 of 263 species and 2 of 32 saddles came out over 4 kJ/mol lower. The largest fall in a barrier was 41 kJ/mol (13%). The reaction enthalpies moved by a mean of 0.1 kJ/mol (0.04%). That leaves out 1 whose repeat hadn't ended.", "products_less_reactants": {"enthalpy_at_298_K_kJ_per_mol": {"ωB97M-V": -4.0, "PBE0-D3(BJ)": 0.8, "r²SCAN-D4": 0.7, "ωB97M(2)": -3.0, "CCSD(T)": -1.2}, "agreement": "The 5 values leave its sign open, as at least one is within 4 kJ/mol of zero. They span 5 kJ/mol, or 121% of ωB97M-V's.", "its_parts_kJ_per_mol": {"ωB97M-V electronic energy": -6.0, "spin–orbit shift": 0.0, "PBE0-D3(BJ) zero-point energy": 4.5, "heating to 298 K": -2.5}, "PBE0-D3(BJ)_entropy_at_298_K_J_per_mol_K": 43, "ωB97M-V_Gibbs_energy_at_1_bar_kJ_per_mol": {"298 K": -17, "500 K": -27, "700 K": -38}, "D3(BJ)_dispersion's_part_of_PBE0's_value_kJ_per_mol": 7.2}, "barrier": {"path": "One step, in the reactant's spin, in which one molecule of the co-reactant binds to the centre, and passes a hydrogen to the leaving ligand's donor atom. No other mechanism was searched, and one may be faster. Any complex of the two reactants isn't calculated here. Where a Lewis acid meets a base such as NH3 or H2O, the barrier from their complex can be higher by 100 kJ/mol or more.", "search": "It's the lowest found in 40 tries with the learned potential OrbMol-v2, refined in PBE0-D3(BJ). Only the potential's own saddle, which lies close by, was followed downhill to both sides.", "check_against_measurements": "This kind of step is unchecked, as the check had no such case. A check on 9 measured activation energies (of β-hydride elimination from alkyls of B, Al and Ga, and of the decay of SiH4, Si2H6 and GeH4) missed its marks, as only 5 gave a saddle in PBE0. With ωB97M-V added for such saddles, 9 of the same cases give one, and ωB97M-V is off by a mean of 10 kJ/mol (6.3%), and most on Si2H6, whose saddle lies under its products. Its changes between like molecules are 83% off, and too few are clear for a verdict.", "notes": ["The saddle lies below the separate reactants, which first bind to each other.", "In enthalpy the saddle lies below the separate products, so parting those takes more than this barrier."], "from_the_separate_reactants_to_the_saddle_without_tunnelling": {"enthalpy_at_298_K_kJ_per_mol": {"ωB97M-V": -51.2, "PBE0-D3(BJ)": -62.8, "r²SCAN-D4": -65.0, "ωB97M(2)": -50.7, "CCSD(T)": -53.2}, "agreement": "The 5 values agree on its sign. They span 14 kJ/mol, or 28% of ωB97M-V's.", "its_parts_kJ_per_mol": {"ωB97M-V electronic energy": -45.6, "spin–orbit shift": 0.0, "PBE0-D3(BJ) zero-point energy": -0.4, "heating to 298 K": -5.2}, "PBE0-D3(BJ)_entropy_at_298_K_J_per_mol_K": -153, "ωB97M-V_Gibbs_energy_at_1_bar_kJ_per_mol": {"298 K": -6, "500 K": 26, "700 K": 56}, "D3(BJ)_dispersion's_part_of_PBE0's_value_kJ_per_mol": -12.4}, "saddle_in_PBE0-D3(BJ)": {"imaginary_wavenumber_cm⁻¹": 1225, "breaking": [{"bond": "N–H", "length_Å": 1.277, "order": 0.49}, {"bond": "Mg–N", "length_Å": 2.062, "order": 0.2}], "forming": [{"bond": "N–H", "length_Å": 1.358, "order": 0.41}, {"bond": "Mg–N", "length_Å": 2.065, "order": 0.22}], "moving_hydrogen's_intrinsic_charge_e": 0.26, "centre's_intrinsic_charge_e": 1.59, "atoms_Å": "Mg 0.000 0.000 0.000; C -2.094 -0.936 2.058; C -1.690 0.488 2.384; N -0.717 0.998 1.464; C -0.348 2.347 1.791; H -1.228 -1.607 2.088; H -2.536 -1.001 1.058; H -2.830 -1.318 2.767; H -1.311 0.518 3.423; H -2.599 1.119 2.393; H -1.207 3.041 1.763; H 0.087 2.437 2.802; H 0.397 2.736 1.089; C -1.928 -0.927 -2.294; C -1.237 -2.161 -1.745; N -0.060 -1.811 -0.985; C 0.612 -2.979 -0.470; H -1.268 -0.364 -2.958; H -2.820 -1.192 -2.863; H -2.256 -0.260 -1.487; H -1.948 -2.723 -1.120; H -0.977 -2.833 -2.579; H 1.548 -2.698 0.025; H 0.004 -3.522 0.268; H 0.868 -3.695 -1.265; N 1.368 0.205 -1.533; H 0.803 -0.940 -1.569; H 1.196 0.765 -2.358; H 2.371 0.182 -1.406"}}, "rates": {"method": "Transition-state theory for this one path, with no tunnelling or recrossing, for a free precursor molecule in 100 Pa of the co-reactant. It's capped where the step or its reverse would outrun the collisions of hard spheres 5 Å across. Where the two bind by over about 90 kJ/mol, most of the precursor can be held as their complex, and reacts more slowly than this. It's the forward rate alone, in the high-pressure limit, so a small molecule at a reactor's pressure can be far slower, and a surface far faster. The rates aren't checked against measurements, and an error of 10 kJ/mol changes one 8-fold at 300 °C. The methods share their entropies, whose error can be tenfold too, and isn't in the spread.", "200 °C": "In every method it's at the cap that the reactants' meeting sets, 10^7.0 per s, so the energies don't limit it.", "300 °C": {"log10_of_the_rate_per_s": {"ωB97M-V": 6.7, "PBE0-D3(BJ)": 6.9, "r²SCAN-D4": 6.9, "ωB97M(2)": 6.7, "CCSD(T)": 6.9}, "spread_across_methods_in_powers_of_ten": 0.3, "at the cap that the reactants' meeting sets": ["PBE0-D3(BJ)", "r²SCAN-D4"], "in_ωB97M-V": {"set_by": "the saddle", "ΔH_kJ_per_mol": -50, "log10_of_the_prefactor_of_exp(−ΔH/RT)_per_s": 2.2}}, "400 °C": {"log10_of_the_rate_per_s": {"ωB97M-V": 6.1, "PBE0-D3(BJ)": 6.9, "r²SCAN-D4": 6.9, "ωB97M(2)": 6.1, "CCSD(T)": 6.3}, "spread_across_methods_in_powers_of_ten": 0.8, "at the cap that the reactants' meeting sets": ["PBE0-D3(BJ)", "r²SCAN-D4"], "in_ωB97M-V": {"set_by": "the saddle", "ΔH_kJ_per_mol": -49, "log10_of_the_prefactor_of_exp(−ΔH/RT)_per_s": 2.3}}}, "species": [{"species": "Mg(NEtMe)2", "name": "bis(ethylmethylamido)magnesium", "formula": "C6H16MgN2", "spin": "singlet", "starts_relaxed": {"by the learned potential": 32, "by DFT, until clearly higher": 3}, "in_PBE0-D3(BJ)": {"bonds_to_the_centre": [{"ligand": "NEtMe", "count": 2, "distances_Å": {"Mg–N": 1.904}, "bond_order": 0.38, "relaxed_force_constant_N_per_m": 254, "ligand's_intrinsic_charge_e": -0.8}], "angles_degrees": {"N–Mg–N": [180]}, "centre's_charge_e": {"intrinsic": 1.59, "Bader": 1.68}, "dipole_moment_D": 0.04, "highest_filled_level_eV": -5.18, "orbital_gap_eV": 4.69, "zero_point_energy_kJ_per_mol": 571.7, "entropy_at_298_K_J_per_mol_K": 471, "strongest_harmonic_infrared_bands_[cm⁻¹,km/mol]": [[1225, 187], [1253, 143], [2919, 386], [2931, 439], [2954, 114]], "atoms_Å": "Mg 0.000 0.000 0.000; C 1.951 1.208 1.603; C 0.665 1.926 1.967; N -0.436 1.405 1.210; C -1.674 2.056 1.523; H 2.187 1.339 0.538; H 1.877 0.134 1.823; H 2.812 1.579 2.159; H 0.803 3.009 1.792; H 0.497 1.823 3.055; H -1.953 1.948 2.585; H -1.645 3.140 1.317; H -2.497 1.643 0.933; C -1.919 -1.098 -1.712; C -0.651 -1.870 -2.024; N 0.435 -1.406 -1.210; C 1.655 -2.111 -1.471; H -1.787 -0.025 -1.912; H -2.769 -1.422 -2.314; H -2.213 -1.232 -0.661; H -0.845 -2.947 -1.870; H -0.428 -1.762 -3.101; H 2.468 -1.739 -0.840; H 1.569 -3.194 -1.280; H 1.989 -2.006 -2.518"}}, {"species": "NH3", "name": "ammonia", "formula": "H3N", "smiles": "N", "spin": "singlet"}, {"species": "Mg(NH2)(NEtMe)", "name": "amido(ethylmethylamido)magnesium", "formula": "C3H10MgN2", "spin": "singlet", "starts_relaxed": {"by the learned potential": 32, "by DFT, until clearly higher": 1}, "in_PBE0-D3(BJ)": {"bonds_to_the_centre": [{"ligand": "NH2", "count": 1, "distances_Å": {"Mg–N": 1.888}, "bond_order": 0.44, "relaxed_force_constant_N_per_m": 273, "ligand's_intrinsic_charge_e": -0.81}, {"ligand": "NEtMe", "count": 1, "distances_Å": {"Mg–N": 1.902}, "bond_order": 0.38, "relaxed_force_constant_N_per_m": 257, "ligand's_intrinsic_charge_e": -0.8}], "angles_degrees": {"N–Mg–N": [176]}, "centre's_charge_e": {"intrinsic": 1.61, "Bader": 1.69}, "dipole_moment_D": 0.56, "highest_filled_level_eV": -5.38, "orbital_gap_eV": 4.6, "zero_point_energy_kJ_per_mol": 349.1, "entropy_at_298_K_J_per_mol_K": 398, "strongest_harmonic_infrared_bands_[cm⁻¹,km/mol]": [[752, 106], [1214, 90], [1254, 65], [2923, 173], [2937, 198]], "atoms_Å": "Mg 0.000 0.000 0.000; N 1.308 1.056 -0.860; H 1.171 1.965 -1.273; H 2.277 0.814 -1.001; C -0.623 -0.026 2.816; C -1.557 -1.035 2.178; N -1.340 -1.115 0.762; C -2.214 -2.068 0.137; H 0.426 -0.307 2.660; H -0.771 0.053 3.894; H -0.785 0.978 2.402; H -1.405 -2.016 2.664; H -2.600 -0.751 2.411; H -3.279 -1.819 0.277; H -2.038 -2.121 -0.941; H -2.078 -3.088 0.535"}}, {"species": "HNEtMe", "name": "ethylmethylamine", "formula": "C3H9N", "smiles": "CCNC", "spin": "singlet"}], "run_times": ["search over shapes, conformers and spins, with the learned potential OrbMol-v2, 4 runs (4 to 25 atoms): 11 to 127 s each on 4 vCPUs (AMD EPYC).", "PBE0-D3(BJ) relaxations and vibrations, in the DFT code, 2 runs (16 to 25 atoms): 91 to 263 s each on 8 vCPUs (AMD EPYC).", "single points in four functionals, with PBE0's charges and bond orders, in the DFT code, 2 runs (16 to 25 atoms): 60 to 102 s each on 8 vCPUs (AMD EPYC).", "PBE0-D3(BJ) relaxations and vibrations, in the DFT code, 2 runs (4 to 13 atoms): 7 to 25 s each on 4 vCPUs (AMD EPYC).", "single points in four functionals, with PBE0's charges and bond orders, in the DFT code, 2 runs (4 to 13 atoms): 15 to 39 s each on 4 vCPUs (AMD EPYC).", "CCSD(T) in a triple-zeta basis, and MP2 in a quadruple-zeta one, in the DFT code (25 atoms): 836 s on 32 vCPUs (Intel Xeon).", "CCSD(T) in a triple-zeta basis, and MP2 in a quadruple-zeta one, in the DFT code (4 atoms): 3 s on 4 vCPUs (AMD EPYC).", "CCSD(T) in a triple-zeta basis, and MP2 in a quadruple-zeta one, in the DFT code (16 atoms): 88 s on 16 vCPUs (AMD EPYC).", "CCSD(T) in a triple-zeta basis, and MP2 in a quadruple-zeta one, in the DFT code (13 atoms): 26 s on 8 vCPUs (AMD EPYC).", "search for the saddle point, with the learned potential OrbMol-v2 (29 atoms): 735 s on 4 vCPUs (AMD EPYC).", "PBE0-D3(BJ) saddle search and vibrations, in the DFT code (29 atoms): 101 s on 16 vCPUs (AMD EPYC).", "single points in four functionals, with PBE0's charges and bond orders, in the DFT code (29 atoms): 138 s on 16 vCPUs (AMD EPYC).", "CCSD(T) in a triple-zeta basis, and MP2 in a quadruple-zeta one, in the DFT code (29 atoms): 37 s on one H100."]}